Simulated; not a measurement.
{"formula": "Mn3InSb5", "space_group": "P6/mmm", "property": "relaxed structure and formation energy", "method": {"name": "r²SCAN", "program": "dft", "known_error": "On layered and molecular crystals in our tests, it missed measured formation enthalpies by 0.09 eV per atom on average, and without dispersion forces made volumes 4% too large. Its competing phases and elements may have used any of our builds. Put on one zero, their energies agreed within 0.13 meV per atom in nine of ten, but about one magnetic run in fifty ended in another state."}, "notes": ["A learned potential took the relaxation's first steps, and DFT finished it. No distortion of lower symmetry was looked for, except any that an order of spins or orbitals brings, so the crystal may be unstable against one.", "The values with spin–orbit coupling rest on a further run, with no atom moved and the spins started along c. All the others leave it out.", "The hull is built from a list of measured and predicted phases of these elements, in the same method. Most of those were relaxed by a learned potential and then loosely by DFT, which in a few left the potential's cell as it was.", "In our tests the cohesive energies of 22 transition metals missed by 0.4 eV per atom on average, and a compound carries its elements' errors in proportion.", "The states at the Fermi level are averaged over about 0.1 eV.", "A label such as Sb1 counts that element's sites, in the structure's order.", "Our list of phases has no other structure of this formula, so none was compared.", "r²SCAN can give a metal moments that are too large, or that the real one lacks, and can choose the wrong order.", "r²SCAN's large moments on Mn made several metals' volumes over 5% too large in our tests."], "caution": "Some of these results are doubtful; see the notes after them.", "values": {"formation_energy_eV_per_atom": -0.003, "energy_above_hull_meV_per_atom": 208, "cohesive_energy_eV_per_atom": 2.76, "band_gap_eV": 0.0, "states_at_fermi_level_per_eV_per_atom": 0.47, "unenhanced_sommerfeld_coefficient_mJ_per_K2_per_mol_of_atoms": 1.11, "density_g_per_cm3": 6.7, "volume_Å3_per_atom": 24.47, "magnetic_order": "antiferromagnetic", "kind_of_order_is_decided_in_this_method": false, "net_moment_μB_per_formula_unit": 0.0, "formation_energy_with_spin_orbit_eV_per_atom": -0.002, "band_gap_with_spin_orbit_eV": 0.0, "states_at_fermi_level_with_spin_orbit_per_eV_per_atom": 0.47, "dimensions_of_bonding": 2, "is_polar": false, "nearest_neighbours_Å": {"Mn–Mn": 2.73, "Mn–Sb": 2.73, "In–Sb": 3.73}, "neighbours": {"Mn": "4 Mn at 2.73 Å and 6 Sb (2 at 2.73 and 4 at 2.76 Å)", "In": "12 Sb at 3.73 Å", "Sb1": "6 Mn at 2.73 Å", "Sb2": "3 Mn at 2.76 Å and 3 Sb at 3.15 Å"}, "lowest_mixture_of_other_formulas": [{"formula": "MnSb", "space_group": "P6_3/mmc", "share_of_atoms": 0.667, "formation_energy_eV_per_atom": -0.235, "structure_is_from": "the Materials Project"}, {"formula": "InSb", "space_group": "F-43m", "share_of_atoms": 0.222, "formation_energy_eV_per_atom": -0.249, "structure_is_from": "the Materials Project"}, {"formula": "Sb", "share_of_atoms": 0.111}], "energy_above_that_mixture_meV_per_atom": 208}, "structure": {"cell": {"a": 5.459, "c": 8.533}, "sites": [["Mn", "3f", 0.5, 0, 0], ["In", "1b", 0, 0, 0.5], ["Sb", "1a", 0, 0, 0], ["Sb", "4h", "1/3", "2/3", 0.266]], "relaxed_in": "r²SCAN", "before_relaxation": {"source": "a calculated one from the Open Quantum Materials Database", "space_group": "P6/mmm", "cell": {"a": 5.383, "c": 8.37}, "sites": [["Mn", "3f", 0.5, 0, 0], ["In", "1b", 0, 0, 0.5], ["Sb", "1a", 0, 0, 0], ["Sb", "4h", "1/3", "2/3", 0.2702]]}}, "notes_on_the_results": {"notes": ["In a separate calculation of its elastic constants at 0 K, a strain lowered the structure's energy, so it came out mechanically unstable. These values are for it undistorted.", "The strongest bonds, judged by their lengths, form layers and single In atoms, and the shortest contact between those is In–Sb at 3.73 Å.", "The formation energy is relative to antiferromagnetic δ-Mn (lower in r²SCAN than its usual form), tetragonal In and rhombohedral Sb.", "The magnetic order is undecided, since the lowest states are too close to rank with confidence."]}, "run_times": {"relaxation_and_ground_state": ["The learned potential PET-OMat, first guess at the structure, which DFT may not use (9 atoms): 14 s on 4 vCPUs (AMD EPYC).", "r²SCAN single point, 5 runs (9 atoms, spin-polarised): from 10 s (75 k-points) to 28 s (288 k-points, light settings) on 4 vCPUs (AMD EPYC), summing to 99 s.", "r²SCAN single point, 3 runs (18 atoms, spin-polarised, light settings): from 8 s (147 k-points) to 17 s (144 k-points) on 16 vCPUs, summing to 41 s.", "r²SCAN relaxation, 6 runs (spin-polarised): from 16 s (9 atoms, 486 k-points, 5 steps) to 97 s (18 atoms, 300 k-points, 5 steps) on 16 vCPUs, summing to 4.4 min.", "r²SCAN single point with band energies (18 atoms, 300 k-points, bands at 57 k-points, spin-polarised): 36 s on 16 vCPUs (AMD EPYC).", "r²SCAN single point with density of states (18 atoms, 54 k-points, 432-point k-mesh for the density of states, spin-polarised): 22 s on 16 vCPUs (AMD EPYC).", "r²SCAN+SOC single point with density of states (18 atoms, 54 k-points, 432-point k-mesh for the density of states): 71 s on 16 vCPUs (AMD EPYC).", "Together these used 2.1 vCPU-hours."]}}